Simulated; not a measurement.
{"formula": "C7H14ClNO2", "space_group": "P2_1/m", "property": "refractive index and optical absorption", "method": {"name": "r²SCAN+rVV10 by independent particles, moved to HSE06's gap, without excitons, local fields, phonons or spin–orbit coupling", "program": "dft", "known_error": "In our tests on three crystals of molecules or rare-gas atoms the refractive index was 6 to 9% too high, partly because their relaxed cells are denser than the measured ones."}, "notes": ["The onsets rest on HSE06's gap, which is too narrow in such crystals, and leave out excitons, which lower a real edge and so take back much of that error, or reverse it. In our two tests, that gap lay 0.3 and 0.4 eV above the measured edge of absorption.", "Coordinates of k are in the reciprocal axes of the conventional cell.", "The remaining notes are on the crystal's structure and ground state.", "In a crystal of molecules, the gap in r²SCAN+rVV10 was typically 35 to 45% narrower than by G₀W₀ in our tests."], "values": {"refractive_index_at_long_wavelengths": 1.62, "electronic_permittivity": 2.62, "refractive_index_at_589_nm": 1.63, "refractive_index_at_589_nm_by_polarisation": {"along b": 1.6, "along c": 1.65, "perpendicular to the bc plane": 1.65}, "birefringence_at_long_wavelengths": 0.05, "birefringence_at_589_nm": 0.053, "abbe_number": 64, "onset_of_direct_absorption_at_1_per_μm_eV": 6.85, "onset_above_band_gap_eV": 0.15, "onset_of_direct_absorption_at_10_per_μm_eV": 7.91, "direct_absorption_at_589_nm_per_μm": 0, "efficiency_of_an_ideal_solar_cell_0.5_μm_thick_by_direct_absorption_percent": 0.0}, "structure": {"cell": {"a": 7.083, "b": 6.286, "c": 9.316, "beta": 95.53}, "sites": [["C", "2e", 0.0688, 0.25, 0.171], ["C", "2e", 0.6205, 0.25, 0.4567], ["C", "2e", 0.7173, 0.25, 0.3175], ["C", "4f", 0.0532, 0.5507, 0.8263], ["C", "4f", 0.1631, 0.5487, 0.6935], ["H", "2e", 0.1725, 0.25, 0.2665], ["H", "2e", 0.1473, 0.25, 0.0755], ["H", "2e", 0.6096, 0.25, 0.096], ["H", "2e", 0.6797, 0.25, 0.6611], ["H", "4f", 0.0357, 0.591, 0.1746], ["H", "4f", 0.063, 0.5435, 0.5969], ["H", "4f", 0.1505, 0.5421, 0.9251], ["H", "4f", 0.2549, 0.0904, 0.6912], ["H", "4f", 0.4775, 0.1156, 0.2011], ["O", "2e", 0.4494, 0.25, 0.4593], ["O", "2e", 0.7459, 0.25, 0.5712], ["N", "2e", 0.5601, 0.25, 0.197], ["Cl", "2e", 0.5815, 0.25, 0.8569]], "relaxed_in": "r²SCAN+rVV10", "starting_structure": "a measured one from the Crystallography Open Database"}, "ground_state": {"method": "r²SCAN+rVV10", "program": "dft", "energy_above_hull_meV_per_atom": 93, "magnetic_order": "none"}, "notes_on_the_results": {"notes": ["Every transition is moved up by 1.22 eV, which makes the least direct gap 6.70 eV, as in HSE06. That is also its band gap, to within 0.02 eV.", "The transition across r²SCAN+rVV10's least direct gap, at the zone-boundary point k = (0.5, 0, −0.5), is weak: its Kane energy 2|p|²/m is 0.01 eV, as a mean over polarisations. The first transition at that point whose mean Kane energy is 1 eV or more lies 1.43 eV higher.", "Some polarisation reaches 1 per μm at 6.74 eV, and at 6.95 eV all of them do, a spread of 0.21 eV. The first polarisation lies along b and the last at 45° from a, 90° apart.", "Up to 14 eV, the mean ε₂, smoothed by 0.1 eV, has peaks of 1.7 at 8.2 eV and 3.2 at 12.0 eV.", "The remaining notes are on the crystal's structure and ground state.", "Its volume ends 6% smaller than in the measured structure from which it began. The calculation leaves out thermal and zero-point expansion."]}, "run_times": {"this_property": ["HSE06 single point with band energies (50 atoms, 18 k-points, bands at 7 k-points): 16 s on 16 vCPUs (AMD EPYC).", "r²SCAN+rVV10 single point with independent-particle optics (50 atoms, 48 k-points, 175 bands, k·p interpolation between the k-points): 31 s on 16 vCPUs (AMD EPYC).", "r²SCAN+rVV10 single point with independent-particle optics (50 atoms, 48 k-points, 1 k-point for the optics, 77 empty bands): 16 s on 16 vCPUs (AMD EPYC).", "Together these used 17 vCPU-minutes."]}}